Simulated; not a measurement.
{"series": "Ions by the loss of F from perfluorinated radicals, in the gas", "what_changes": "the carbon skeleton", "about": "These values are gathered from the members' own records, and the series may have further members that aren't given here. A pair of members is compared in the methods that have both. The methods disagree on it if two put it in opposite orders, each by more than any stated margin, and it's otherwise too close to tell if one is within that margin. Signs are counted likewise. A percentage is null where the mean size is within the margin. Agreement between methods doesn't show that they're right.", "quantities": [{"quantity": "the threshold at 0 K of dissociative attachment, with the electron on what is lost, in eV", "methods_and_checks": ["A threshold is the least energy that an electron has to bring for the parts at rest, with no barrier or resonance calculated, and a negative one means that the step gives out energy. Single points in PySCF, in a triple-zeta basis with diffuse functions (quadruple zeta for CCSD(T)), on ωB97X-D3(BJ) structures, with a shared spin–orbit shift and, unless the value is vertical, zero-point energy. A member may never have been made. Each ion has the lowest form that any start reached. Other isomers weren't searched for, and may lie lower. Thresholds of attachment aren't checked against measurements."], "members": [{"member": "e⁻ + CF3 → CF2 + F⁻", "ωB97M-V": 0.2, "PBE0-D3(BJ)": 0.64, "r²SCAN-D4": 0.69, "B2GP-PLYP-D3(BJ)": 0.31, "CCSD(T)": 0.2}, {"member": "e⁻ + C2F → C2 + F⁻", "note": "ωB97M-V is 0.40 eV from CCSD(T) for this value, so the main value is unsure.", "ωB97M-V": 1.71, "PBE0-D3(BJ)": 1.78, "r²SCAN-D4": 1.68, "B2GP-PLYP-D3(BJ)": 1.37, "CCSD(T)": 1.31}, {"member": "e⁻ + C2F3 → C2F2 + F⁻", "ωB97M-V": -0.16, "PBE0-D3(BJ)": 0.11, "r²SCAN-D4": 0.28, "B2GP-PLYP-D3(BJ)": -0.28, "CCSD(T)": -0.23}, {"member": "e⁻ + C2F3 → CF2C + F⁻", "ωB97M-V": 1.08, "PBE0-D3(BJ)": 1.56, "r²SCAN-D4": 1.63, "B2GP-PLYP-D3(BJ)": 1.14, "CCSD(T)": 1.03}, {"member": "e⁻ + C2F5 → C2F4 + F⁻", "ωB97M-V": -0.22, "PBE0-D3(BJ)": -0.07, "r²SCAN-D4": 0.05, "B2GP-PLYP-D3(BJ)": -0.25, "CCSD(T)": -0.24}, {"member": "e⁻ + C2F5 → CF3CF + F⁻", "ωB97M-V": 1.38, "PBE0-D3(BJ)": 1.79, "r²SCAN-D4": 1.86, "B2GP-PLYP-D3(BJ)": 1.47, "CCSD(T)": 1.35}, {"member": "e⁻ + C3F3 → CFCCF + F⁻", "note": "The methods disagree on the spin of CFCCF: the triplet is lower in r²SCAN-D4, by up to 0.17 eV. The relaxed CFCCF is taken as the singlet in every method.", "ωB97M-V": 1.29, "PBE0-D3(BJ)": 1.71, "r²SCAN-D4": 1.79, "B2GP-PLYP-D3(BJ)": 1.21, "CCSD(T)": 1.22}, {"member": "e⁻ + CF2CFCF2 → CF2=C=CF2 + F⁻", "ωB97M-V": -0.6, "PBE0-D3(BJ)": -0.37, "r²SCAN-D4": -0.36, "B2GP-PLYP-D3(BJ)": -0.75, "CCSD(T)": -0.72}, {"member": "e⁻ + CF2CFCF2 → CF2CFCF + F⁻", "ωB97M-V": 0.99, "PBE0-D3(BJ)": 1.36, "r²SCAN-D4": 1.35, "B2GP-PLYP-D3(BJ)": 0.94, "CCSD(T)": 0.93}, {"member": "e⁻ + n-C3F7 → C3F6 + F⁻", "ωB97M-V": -0.83, "PBE0-D3(BJ)": -0.67, "r²SCAN-D4": -0.57, "B2GP-PLYP-D3(BJ)": -0.87}, {"member": "e⁻ + n-C3F7 → CF3CF2CF + F⁻", "ωB97M-V": 1.39, "PBE0-D3(BJ)": 1.8, "r²SCAN-D4": 1.87, "B2GP-PLYP-D3(BJ)": 1.47}, {"member": "e⁻ + i-C3F7 → C3F6 + F⁻", "ωB97M-V": -0.5, "PBE0-D3(BJ)": -0.34, "r²SCAN-D4": -0.25, "B2GP-PLYP-D3(BJ)": -0.57}, {"member": "e⁻ + i-C3F7 → CF3CCF3 + F⁻", "ωB97M-V": 1.85, "PBE0-D3(BJ)": 1.85, "r²SCAN-D4": 1.78, "B2GP-PLYP-D3(BJ)": 1.72}, {"member": "e⁻ + c-C4F7 → C4F6 (SMILES FC1(F)[C]C(F)(F)C1(F)F) + F⁻", "ωB97M-V": 1.99, "PBE0-D3(BJ)": 2.01, "r²SCAN-D4": 1.9, "B2GP-PLYP-D3(BJ)": 1.84}, {"member": "e⁻ + c-C4F7 → c-C4F6 + F⁻", "ωB97M-V": -1.04, "PBE0-D3(BJ)": -0.89, "r²SCAN-D4": -0.79, "B2GP-PLYP-D3(BJ)": -1.18}, {"member": "e⁻ + n-C4F9 → 1-C4F8 + F⁻", "ωB97M-V": -0.9, "PBE0-D3(BJ)": -0.75, "r²SCAN-D4": -0.64, "B2GP-PLYP-D3(BJ)": -0.96}, {"member": "e⁻ + n-C4F9 → CF3CF2CF2CF + F⁻", "ωB97M-V": 1.35, "PBE0-D3(BJ)": 1.76, "r²SCAN-D4": 1.82, "B2GP-PLYP-D3(BJ)": 1.43}, {"member": "e⁻ + C6F5 → C6F4 (SMILES Fc1c#cc(F)c(F)c1F) + F⁻", "ωB97M-V": 0.59, "PBE0-D3(BJ)": 0.86, "r²SCAN-D4": 0.85, "B2GP-PLYP-D3(BJ)": 0.36}], "agreement": {"margin": 0.05, "all methods": {"on_each_member's_sign": {"agree": 16, "disagree": 1, "too_close_to_tell": 1}, "on_each_pair's_order": {"agree": 135, "disagree": 6, "too_close_to_tell": 12}}, "PBE0-D3(BJ) against ωB97M-V": {"on_each_member's_sign": {"agree": 17, "disagree": 1}, "on_each_pair's_order": {"agree": 144, "disagree": 0, "too_close_to_tell": 9}, "mean_difference": 0.254, "mean_absolute_difference_as_percent_of_the_mean_size": 25.3, "mean_absolute_difference_in_changes_between_members_as_percent_of_their_mean_size": 14.8}, "r²SCAN-D4 against ωB97M-V": {"on_each_member's_sign": {"agree": 16, "disagree": 1, "too_close_to_tell": 1}, "on_each_pair's_order": {"agree": 138, "disagree": 6, "too_close_to_tell": 9}, "mean_difference": 0.298, "mean_absolute_difference_as_percent_of_the_mean_size": 31.8, "mean_absolute_difference_in_changes_between_members_as_percent_of_their_mean_size": 18.1}, "B2GP-PLYP-D3(BJ) against ωB97M-V": {"on_each_member's_sign": {"agree": 18, "disagree": 0}, "on_each_pair's_order": {"agree": 145, "disagree": 3, "too_close_to_tell": 5}, "mean_difference": -0.065, "mean_absolute_difference_as_percent_of_the_mean_size": 11.1, "mean_absolute_difference_in_changes_between_members_as_percent_of_their_mean_size": 11.3}, "CCSD(T) against ωB97M-V": {"on_each_member's_sign": {"agree": 9, "disagree": 0}, "on_each_pair's_order": {"agree": 34, "disagree": 0, "too_close_to_tell": 2}, "mean_difference": -0.0911, "mean_absolute_difference_as_percent_of_the_mean_size": 10.7, "mean_absolute_difference_in_changes_between_members_as_percent_of_their_mean_size": 11.2}}}, {"quantity": "the threshold at 0 K of dissociative ionisation, in eV"}, {"quantity": "the threshold at 0 K of dissociative attachment, with the electron on what remains, in eV", "methods_and_checks": ["A threshold is the least energy that an electron has to bring for the parts at rest, with no barrier or resonance calculated, and a negative one means that the step gives out energy. Single points in PySCF, in a triple-zeta basis with diffuse functions (quadruple zeta for CCSD(T)), on ωB97X-D3(BJ) structures, with a shared spin–orbit shift and, unless the value is vertical, zero-point energy. A member may never have been made. Each ion has the lowest form that any start reached. Other isomers weren't searched for, and may lie lower. Thresholds of attachment aren't checked against measurements."], "members": [{"member": "e⁻ + CF3 → CF2⁻ + F", "ωB97M-V": 3.38, "PBE0-D3(BJ)": 3.54, "r²SCAN-D4": 3.54, "B2GP-PLYP-D3(BJ)": 3.42, "CCSD(T)": 3.41}, {"member": "e⁻ + C2F3 → C2F2⁻ + F", "ωB97M-V": 2.62, "PBE0-D3(BJ)": 2.73, "r²SCAN-D4": 2.7, "B2GP-PLYP-D3(BJ)": 2.51, "CCSD(T)": 2.5}, {"member": "e⁻ + C2F3 → CF2C⁻ + F", "ωB97M-V": 2.17, "PBE0-D3(BJ)": 2.36, "r²SCAN-D4": 2.34, "B2GP-PLYP-D3(BJ)": 2.16, "CCSD(T)": 2.14}, {"member": "e⁻ + C2F5 → C2F4⁻ + F", "ωB97M-V": 3.14, "PBE0-D3(BJ)": 3.2, "r²SCAN-D4": 3.22, "B2GP-PLYP-D3(BJ)": 3.16, "CCSD(T)": 3.19}, {"member": "e⁻ + C2F5 → CF3CF⁻ + F", "ωB97M-V": 2.92, "PBE0-D3(BJ)": 3.07, "r²SCAN-D4": 3.05, "B2GP-PLYP-D3(BJ)": 2.94, "CCSD(T)": 2.91}, {"member": "e⁻ + C3F3 → CFCCF⁻ + F", "ωB97M-V": 3.0, "PBE0-D3(BJ)": 3.14, "r²SCAN-D4": 3.14, "B2GP-PLYP-D3(BJ)": 2.94, "CCSD(T)": 2.91}, {"member": "e⁻ + CF2CFCF2 → CF2=C=CF2⁻ + F", "ωB97M-V": 2.16, "PBE0-D3(BJ)": 2.24, "r²SCAN-D4": 2.21, "B2GP-PLYP-D3(BJ)": 2.09, "CCSD(T)": 2.11}, {"member": "e⁻ + CF2CFCF2 → CF2CFCF⁻ + F", "ωB97M-V": 2.84, "PBE0-D3(BJ)": 3.0, "r²SCAN-D4": 2.98, "B2GP-PLYP-D3(BJ)": 2.75, "CCSD(T)": 2.74}, {"member": "e⁻ + n-C3F7 → C3F6⁻ + F", "ωB97M-V": 2.22, "PBE0-D3(BJ)": 2.26, "r²SCAN-D4": 2.3, "B2GP-PLYP-D3(BJ)": 2.21}, {"member": "e⁻ + n-C3F7 → CF3CF2CF⁻ + F", "ωB97M-V": 2.72, "PBE0-D3(BJ)": 2.88, "r²SCAN-D4": 2.86, "B2GP-PLYP-D3(BJ)": 2.75}, {"member": "e⁻ + i-C3F7 → C3F6⁻ + F", "ωB97M-V": 2.55, "PBE0-D3(BJ)": 2.58, "r²SCAN-D4": 2.62, "B2GP-PLYP-D3(BJ)": 2.51}, {"member": "e⁻ + i-C3F7 → CF3CCF3⁻ + F", "ωB97M-V": 2.07, "PBE0-D3(BJ)": 2.17, "r²SCAN-D4": 2.13, "B2GP-PLYP-D3(BJ)": 2.05}, {"member": "e⁻ + c-C4F7 → C4F6⁻ (from the SMILES FC1(F)[C]C(F)(F)C1(F)F) + F", "ωB97M-V": 2.18, "PBE0-D3(BJ)": 2.32, "r²SCAN-D4": 2.27, "B2GP-PLYP-D3(BJ)": 2.15}, {"member": "e⁻ + c-C4F7 → c-C4F6⁻ + F", "ωB97M-V": 1.69, "PBE0-D3(BJ)": 1.7, "r²SCAN-D4": 1.75, "B2GP-PLYP-D3(BJ)": 1.6}, {"member": "e⁻ + n-C4F9 → 1-C4F8⁻ + F", "ωB97M-V": 2.04, "PBE0-D3(BJ)": 2.06, "r²SCAN-D4": 2.1, "B2GP-PLYP-D3(BJ)": 2.02}, {"member": "e⁻ + n-C4F9 → CF3CF2CF2CF⁻ + F", "ωB97M-V": 2.61, "PBE0-D3(BJ)": 2.76, "r²SCAN-D4": 2.75, "B2GP-PLYP-D3(BJ)": 2.64}, {"member": "e⁻ + C6F5 → C6F4⁻ (from the SMILES Fc1c#cc(F)c(F)c1F) + F", "ωB97M-V": 1.77, "PBE0-D3(BJ)": 1.85, "r²SCAN-D4": 1.86, "B2GP-PLYP-D3(BJ)": 1.6}], "agreement": {"margin": 0.05, "all methods": {"on_each_member's_sign": {"agree": 17, "disagree": 0}, "on_each_pair's_order": {"agree": 123, "disagree": 1, "too_close_to_tell": 12}}, "PBE0-D3(BJ) against ωB97M-V": {"on_each_member's_sign": {"agree": 17, "disagree": 0}, "on_each_pair's_order": {"agree": 128, "disagree": 0, "too_close_to_tell": 8}, "mean_difference": 0.105, "mean_absolute_difference_as_percent_of_the_mean_size": 4.2, "mean_absolute_difference_in_changes_between_members_as_percent_of_their_mean_size": 11.7}, "r²SCAN-D4 against ωB97M-V": {"on_each_member's_sign": {"agree": 17, "disagree": 0}, "on_each_pair's_order": {"agree": 129, "disagree": 0, "too_close_to_tell": 7}, "mean_difference": 0.102, "mean_absolute_difference_as_percent_of_the_mean_size": 4.1, "mean_absolute_difference_in_changes_between_members_as_percent_of_their_mean_size": 8.0}, "B2GP-PLYP-D3(BJ) against ωB97M-V": {"on_each_member's_sign": {"agree": 17, "disagree": 0}, "on_each_pair's_order": {"agree": 124, "disagree": 0, "too_close_to_tell": 12}, "mean_difference": -0.0341, "mean_absolute_difference_as_percent_of_the_mean_size": 2.0, "mean_absolute_difference_in_changes_between_members_as_percent_of_their_mean_size": 11.6}, "CCSD(T) against ωB97M-V": {"on_each_member's_sign": {"agree": 8, "disagree": 0}, "on_each_pair's_order": {"agree": 26, "disagree": 0, "too_close_to_tell": 2}, "mean_difference": -0.04, "mean_absolute_difference_as_percent_of_the_mean_size": 2.2, "mean_absolute_difference_in_changes_between_members_as_percent_of_their_mean_size": 14.4}}}]}